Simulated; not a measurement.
{"formula": "MgCu4In", "space_group": "F-43m", "property": "relaxed structure and formation energy", "method": {"name": "r²SCAN", "program": "dft", "known_error": "On alloys and other crystals with few anions or none in our tests, it missed measured formation enthalpies by 0.05 eV per atom and volumes by 1.5% on average."}, "notes": ["A learned potential took the relaxation's first steps, and DFT finished it. No distortion of lower symmetry was looked for, except any that an order of spins or orbitals brings, so the crystal may be unstable against one.", "The hull is built from a list of measured and predicted phases of these elements, in the same method. Most of those were relaxed by a learned potential and then loosely by DFT, which in a few left the potential's cell as it was.", "In our tests the cohesive energies of 22 transition metals missed by 0.4 eV per atom on average, and a compound carries its elements' errors in proportion.", "The states at the Fermi level are averaged over about 0.1 eV.", "The formation energy is relative to hcp Mg, fcc Cu and tetragonal In.", "Our list of phases has no other structure of this formula, so none was compared."], "structure": {"cell": {"a": 6.987}, "sites": [["Mg", "4a", 0, 0, 0], ["Cu", "16e", 0.6253, 0.6253, 0.6253], ["In", "4c", 0.25, 0.25, 0.25]], "relaxed_in": "r²SCAN", "before_relaxation": {"source": "a calculated one from the Materials Project", "space_group": "F-43m", "cell": {"a": 6.977}, "sites": [["Mg", "4a", 0, 0, 0], ["Cu", "16e", 0.6252, 0.6252, 0.6252], ["In", "4c", 0.25, 0.25, 0.25]]}}, "values": {"formation_energy_eV_per_atom": -0.121, "energy_above_hull_meV_per_atom": 0, "cohesive_energy_eV_per_atom": 3.4, "band_gap_eV": 0.0, "states_at_fermi_level_per_eV_per_atom": 0.43, "unenhanced_sommerfeld_coefficient_mJ_per_K2_per_mol_of_atoms": 1.01, "density_g_per_cm3": 7.66, "volume_Å3_per_atom": 14.21, "magnetic_order": "none", "dimensions_of_bonding": 3, "is_polar": false, "nearest_neighbours_Å": {"Cu–Cu": 2.46, "Cu–In": 2.9, "Mg–Cu": 2.9}, "neighbours": {"Mg": "12 Cu at 2.90 Å and 4 In at 3.03 Å", "Cu": "6 Cu (3 at 2.46 and 3 at 2.48 Å), 3 Mg at 2.90 Å and 3 In at 2.90 Å [icosahedron]", "In": "12 Cu at 2.90 Å and 4 Mg at 3.03 Å"}, "lowest_mixture_of_other_formulas": [{"formula": "Mg3Cu8In", "space_group": "R3m", "share_of_atoms": 0.5, "formation_energy_eV_per_atom": -0.123, "structure_is_from": "Alexandria"}, {"formula": "MgCu8In3", "space_group": "R3m", "share_of_atoms": 0.5, "formation_energy_eV_per_atom": -0.076, "structure_is_from": "Alexandria"}], "energy_above_that_mixture_meV_per_atom": -22}, "measured": ["Measured at an unlisted temperature: a = 7.059 Å (Teslyuk and Kripyakevich, Dopovidi Akademii Nauk Ukrains'koi RSR, page 1039, 1961; COD 1525380). The relaxed volume is 3.0% smaller. Only the cell is compared, since that entry's coordinates are uncertain."], "notes_on_the_results": {"notes": ["The relaxed crystal is itself among the listed phases, one from the Materials Project, and the Materials Project or the COD lists a sample in its space group.", "No lower state came from starting with parallel spins."]}, "run_times": {"relaxation_and_ground_state": ["r²SCAN single point, 5 runs (6 atoms): from 3 s (7×7×7 k-mesh, light settings) to 20 s (7×7×7 k-mesh, spin-polarised, light settings) on 4 vCPUs, summing to 47 s.", "r²SCAN relaxation (6 atoms, 432 k-points, 4 steps): 26 s on 4 vCPUs (Intel Xeon 6975P-C).", "r²SCAN single point with band energies (6 atoms, 8×8×8 k-mesh, bands at 96 k-points): 18 s on 4 vCPUs (AMD EPYC 9R14).", "Together these used 6.1 vCPU-minutes."]}}